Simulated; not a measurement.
{"formula": "Zr6ZnTe2", "space_group": "P-62m", "property": "plasma frequency and Fermi velocity", "method": {"name": "r²SCAN", "program": "The DFT code and BoltzTraP2 26.3.1", "known_error": "In our tests on 28 metals, its plasma frequencies missed the measured ones by 13% in the median and were mostly too high, most of all in the magnets Fe and FeSn, at 1.7 and 2.6 times the measured."}, "notes": ["BoltzTraP2 interpolated the bands from 108 irreducible k-points. The sums over the Fermi surface are at 300 K, without spin–orbit coupling. The plasma frequency is Drude's, unscreened. All electrons are taken to have one mean free path λ, which isn't calculated. Correlations that make electrons heavier are left out."], "structure": {"cell": {"a": 7.613, "c": 3.915}, "sites": [["Zr", "3f", 0.4078, 0, 0], ["Zr", "3g", 0.7577, 0, 0.5], ["Zn", "1a", 0, 0, 0], ["Te", "2d", "1/3", "2/3", 0.5]], "relaxed_in": "r²SCAN", "starting_structure": "a calculated one from the Alexandria database"}, "values": {"plasma_frequency_eV": 2.04, "rms_fermi_velocity_1e5_m_per_s": 2.93, "resistivity_times_mean_free_path_1e-16_ohm_m2": 37.1, "lowest_plasma_frequency_eV": 1.82, "highest_plasma_frequency_eV": 2.42, "resistivity_times_mean_free_path_along_best_axis_1e-16_ohm_m2": 31.9, "resistivity_times_mean_free_path_along_worst_axis_1e-16_ohm_m2": 40.4}, "ground_state": {"method": "r²SCAN", "program": "dft", "energy_above_hull_meV_per_atom": 0, "magnetic_order": "none"}, "notes_on_the_results": {"notes": ["The plasma frequency is 1.82 eV in the ab plane and 2.42 along c, with a root mean square of 2.04. On their own k-mesh, these sums have 0.41 states per eV and atom at the Fermi level.", "The resistivity times λ is 40.4 × 10⁻¹⁶ Ω m² in the ab plane and 31.9 along c, with a harmonic mean of 37.1."]}, "run_times": {"this_property": ["r²SCAN single point with band energies, 2 runs (9 atoms, 250 k-points): 30 s (bands at 49 k-points) and 43 s (bands at 108 k-points) on 4 vCPUs (AMD EPYC).", "r²SCAN single point with band energies (9 atoms, 250 k-points, bands at 320 k-points): 20 s on 16 vCPUs (AMD EPYC).", "BoltzTraP2, band interpolation and Boltzmann transport, 2 runs (9 atoms, 7 bands): 3 s (49 irreducible k-points) and 4 s (108 irreducible k-points) on 4 vCPUs (AMD EPYC).", "Together these used 11 vCPU-minutes."]}}